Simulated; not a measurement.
{"formula": "AuInSn", "space_group": "F-43m", "property": "relaxed structure and formation energy", "method": {"name": "r²SCAN", "program": "our DFT code", "known_error": "On alloys and other crystals with few anions or none in our tests, it missed measured formation enthalpies by 0.05 eV per atom and volumes by 1.5% on average. Its competing phases and elements may have used any of our builds. Put on one zero, their energies agreed within 0.13 meV per atom in nine of ten, but about one magnetic run in fifty ended in another state."}, "notes": ["A learned potential took the relaxation's first steps, and DFT finished it. No distortion of lower symmetry was looked for, except any that an order of spins or orbitals brings, so the crystal may be unstable against one.", "The values with spin–orbit coupling rest on a further run, with no atom moved. All the others leave it out. In our tests on six compounds, our DFT code and VASP differed by 0.01 eV per atom on average in the coupling's effect on the formation energy.", "The hull is built from a list of measured and predicted phases of these elements, in the same method. Most of those were relaxed by a learned potential and then loosely by DFT, which in a few left the potential's cell as it was.", "In our tests the cohesive energies of 22 transition metals missed by 0.4 eV per atom on average, and a compound carries its elements' errors in proportion.", "The states at the Fermi level are averaged over about 0.1 eV.", "The formation energy is relative to fcc Au, tetragonal In and grey Sn.", "r²SCAN puts grey tin, the reference for Sn, about 0.1 eV per atom too far below white tin, the metal (against the real difference in Mehl et al., arXiv:2010.07168). So a metal's formation energy can be about 0.1 eV too high for each Sn atom, as our fit to measured intermetallics also finds, with a wide scatter. That changes its energy above the hull only where elemental Sn is a competing phase."], "values": {"formation_energy_eV_per_atom": -0.19, "energy_above_hull_meV_per_atom": 14, "cohesive_energy_eV_per_atom": 3.22, "band_gap_eV": 0.0, "states_at_fermi_level_per_eV_per_atom": 0.31, "unenhanced_sommerfeld_coefficient_mJ_per_K2_per_mol_of_atoms": 0.73, "density_g_per_cm3": 9.77, "volume_Å3_per_atom": 24.39, "magnetic_order": "none", "formation_energy_with_spin_orbit_eV_per_atom": -0.205, "band_gap_with_spin_orbit_eV": 0.0, "states_at_fermi_level_with_spin_orbit_per_eV_per_atom": 0.32, "dimensions_of_bonding": 3, "is_polar": false, "nearest_neighbours_Å": {"Au–In": 2.87, "Au–Sn": 2.87}, "neighbours": {"Au": "4 In at 2.87 Å and 4 Sn at 2.87 Å", "In": "4 Au at 2.87 Å and 6 Sn at 3.32 Å", "Sn": "4 Au at 2.87 Å and 6 In at 3.32 Å"}, "lowest_mixture_of_other_formulas": [{"formula": "AuIn2", "space_group": "Fm-3m", "share_of_atoms": 0.5, "formation_energy_eV_per_atom": -0.312, "structure_is_from": "the Materials Project"}, {"formula": "Au2Sn3", "space_group": "Pnma", "share_of_atoms": 0.417, "formation_energy_eV_per_atom": -0.115, "structure_is_from": "our own calculations"}, {"formula": "Sn", "share_of_atoms": 0.083}], "energy_above_that_mixture_meV_per_atom": 14}, "structure": {"cell": {"a": 6.639}, "sites": [["Au", "4a", 0, 0, 0], ["In", "4c", 0.25, 0.25, 0.25], ["Sn", "4d", 0.75, 0.75, 0.75]], "relaxed_in": "r²SCAN", "before_relaxation": {"source": "a calculated one from the Alexandria database", "space_group": "F-43m", "cell": {"a": 6.734}, "sites": [["Au", "4a", 0, 0, 0], ["In", "4c", 0.25, 0.25, 0.25], ["Sn", "4d", 0.75, 0.75, 0.75]]}}, "notes_on_the_results": {"notes": ["Another structure of this formula, one from Alexandria in space group P4_2/mmc, lies 4 meV per atom above the crystal, which counts as a tie, and has nearly the same volume.", "No lower state came from starting with parallel spins."]}, "run_times": {"relaxation_and_ground_state": ["The learned potential PET-MAD, first guess at the structure, which DFT may not use (3 atoms): 24 s on 4 vCPUs (AMD EPYC).", "Our DFT code, r²SCAN single point, 4 runs (3 atoms): from 5 s (432 k-points, light settings) to 7 s (5×5×5 k-mesh, spin-polarised) on 4 vCPUs (AMD EPYC), summing to 23 s.", "Our DFT code, r²SCAN relaxation, 2 runs (3 atoms, 4 steps): 8 s (8×8×8 k-mesh) and 15 s (14×14×14 k-mesh) on 4 vCPUs (AMD EPYC).", "Our DFT code, r²SCAN single point with band energies (3 atoms, 9×9×9 k-mesh, bands at 108 k-points): 8 s on 4 vCPUs (AMD EPYC).", "Our DFT code, r²SCAN single point with density of states (3 atoms, 12×12×12 k-mesh): 10 s on 4 vCPUs (AMD EPYC).", "Our DFT code, r²SCAN+SOC single point with density of states (3 atoms, 12×12×12 k-mesh): 10 s on 16 vCPUs (AMD EPYC).", "Together these used 8.5 vCPU-minutes."]}}